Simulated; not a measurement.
{"formula": "Sc6ReO12", "space_group": "R-3", "property": "band gap and magnetic moments under pressure", "method": {"name": "r²SCAN, from cells of slightly less and more volume with the shape and atoms relaxed, at 0 K", "program": "dft", "known_error": "In our tests of r²SCAN on nine mostly stiff crystals without moments, the gap's dE/d ln V was on average 1.0 eV from the measured one and its dE/dP 7 meV per GPa, though a soft crystal's error per GPa can be many times that, and those tests say nothing of a magnet's slopes."}, "notes": ["The slopes leave out spin–orbit coupling, which can change them.", "The remaining notes are on the crystal's structure and ground state.", "The magnetic orders were compared without spin–orbit coupling, which is strong on Re, and can change which is lowest.", "r²SCAN can choose the wrong magnetic order, or give one to a crystal that really has none."], "caution": "Some of these results are doubtful; see the notes after them.", "structure": {"cell": {"a": 9.25, "c": 8.698}, "sites": [["Sc", "18f", 0.0329, 0.2489, 0.6401], ["Re", "3a", 0, 0, 0], ["O", "18f", 0.0243, 0.1858, 0.8818], ["O", "18f", 0.0245, 0.217, 0.3945]], "relaxed_in": "r²SCAN", "starting_structure": "a calculated one from the Materials Project"}, "values": {"gap_slope_with_pressure_meV_per_GPa": -1.3, "gap_slope_with_log_volume_eV": 0.24, "least_direct_gap_slope_with_log_volume_eV": 0.22, "log_moment_slope_with_log_volume": 0.08, "hydrostatic_bulk_modulus_GPa": 179}, "ground_state": {"method": "r²SCAN", "program": "dft", "energy_above_hull_meV_per_atom": 14, "band_gap_eV": 0.57, "band_gap_with_spin_orbit_eV": 0.5, "magnetic_order": "antiferromagnetic", "kind_of_order_is_decided_in_this_method": false}, "notes_on_the_results": {"notes": ["With 2% less and more volume (steps of 0.02 in ln V), and the shape and atoms relaxed, in the same magnetic order, the pressure changes by +3.72 and −3.43 GPa, which is a bulk modulus of 179 GPa. Each 1% of volume changes a by 0.35% and c by 0.30%.", "The r²SCAN gap changes by −5 meV when squeezed and by +5 meV when stretched, so dE/d ln V is 0.24 eV and dE/dP is −1.3 meV per GPa.", "The least direct gap changes by −4 meV when squeezed and by +4 meV when stretched, so its dE/d ln V is 0.22 eV and its dE/dP is −1.2 meV per GPa.", "The integral of the spin density's size, which is 0.06 μB per atom, changes by −0.16% when squeezed and by +0.16% when stretched, so d ln m/d ln V is 0.08.", "A slope of under 1 eV in the volume is within the method's error, so even its sign is unsure.", "The remaining notes are on the crystal's structure and ground state.", "The magnetic order is undecided, since the lowest states are too close to rank with confidence.", "The gap depends on the order: in r²SCAN and on the same k-points, another state, with a net moment of 1.0 μB per formula unit, has a gap that is 0.15 eV narrower.", "Without a U, the gap in r²SCAN of a compound with moments on an open d shell can be several times too narrow."]}, "run_times": {"this_property": ["r²SCAN relaxation in a fixed cell, 5 runs (38 atoms, 80 k-points, spin-polarised): from 17 s (1 step) to 46 s (5 steps) on 16 vCPUs (AMD EPYC), summing to 2.5 min.", "r²SCAN single point with band energies, 3 runs (38 atoms, 80 k-points, bands at 31 k-points, spin-polarised): 24 to 43 s each on 16 vCPUs (AMD EPYC), summing to 97 s.", "Together these used 65 vCPU-minutes."]}}